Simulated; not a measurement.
{"formula": "IrB3", "space_group": "P6_3/mmc", "property": "optical response and colour of a metal", "method": {"name": "r²SCAN", "program": "dft", "known_error": "In our tests on 21 metals, its reflectance near 633 nm missed the measured one by 4 percentage points in the median, but by 19 to 28 in copper, TiN and AuAl₂, and in an earlier test by 38 in VN."}, "notes": ["The spectrum is that of independent particles, without local fields or spin–orbit coupling. The free electrons' damping isn't calculated, but taken as 0.1 eV. The transitions between bands are smeared by 0.1 eV, and their lifetimes, which would smooth peaks and dips, are left out.", "The lowest plasmon is taken as the first energy at which ε₁ rises through zero with an ε₂ under 2, or under 5 if that zero is sharp."], "values": {"unscreened_plasma_energy_of_free_electrons_eV": 7.19, "least_unscreened_plasma_energy_over_polarisations_eV": 5.0, "polarisation_of_plasmon_and_onset": "along c", "lowest_plasmon_eV": null, "interband_onset_eV": null, "reflectance_percent": {"450 nm": 31, "550 nm": 41, "633 nm": 49, "650 nm": 50}, "permittivity_at_633_nm": {"ε1": -3.9, "ε2": 7.3}, "dip_in_reflectance": {"wavelength_nm": 420, "reflectance_percent": 29}, "interband_ε2": {"0.5 eV": 24, "0.75 eV": 13, "1 eV": 8.6, "1.25 eV": 6.9, "1.5 eV": 6.4, "2 eV": 6.7, "3 eV": 6.7, "5 eV": 6.1}, "plasmonic_quality_−ε1/ε2_at_633_nm": 0.53, "colour_CIELAB": {"L*": 70, "a*": 5, "b*": 13, "C*": 14}, "sunlight_absorbed_by_an_opaque_piece_percent": 43, "daylight_through_a_10_nm_film_percent": 49, "width_of_hyperbolic_range_eV": 0.0, "absorption_of_a_small_sphere_in_water_um2_per_um3": {"400 to 700 nm": 19, "700 to 1350 nm": 9.7}, "mean_interband_ε2_from_800_to_2500_nm": 10}, "structure": {"cell": {"a": 2.93, "c": 9.179}, "sites": [["Ir", "2a", 0, 0, 0], ["B", "2b", 0, 0, 0.25], ["B", "4f", "1/3", "2/3", 0.1636]], "relaxed_in": "r²SCAN", "starting_structure": "a calculated one from the Open Quantum Materials Database"}, "ground_state": {"method": "r²SCAN", "program": "dft", "energy_above_hull_meV_per_atom": 110, "magnetic_order": "none"}, "notes_on_the_results": {"notes": ["A reflectance is a flat surface's at normal incidence, and the colour is that of its mirror reflection in daylight. They and ε are means over polarisations. The film is free-standing, and the sunlight is AM1.5G. The sphere is far smaller than the wavelength, and a value for a range is a mean over photon energy. The dip is the lowest clear local minimum from 390 to 750 nm, and its place is only rough.", "The crystal is so anisotropic that the film is calculated from the whole tensor of ε, and not from its mean. The film's value is the daylight that passes through flat grains which are much wider than the wavelength, averaged over all their orientations, for unpolarised light that falls face on. A single crystal 10 nm thick would pass 46 to 57%, depending on its orientation. A film whose grains are far smaller than its thickness would pass 49%, by Bruggeman's effective medium. We haven't tested either model of the grains against a measured film, and grains of a size between them can give a value outside both.", "The free electrons' plasma energy is 7.19 eV (5.0 across c and 10.3 along c). The plasmon is given for light polarised along c, where the crystal conducts best. That polarisation's ε₁ first rises through zero at 2.73 eV, but with an ε₂ of 6.7 that is too damped to count as a plasmon. That polarisation has no plasmon up to 24 eV.", "Up to 8 eV, the mean ε₂ of the transitions between bands has local peaks of 11 at 3.7 eV and 8.3 at 5.6 eV. For light polarised along c, the ε₂ of the transitions between bands is already over 1 at 0.3 eV, the lowest energy that is looked at, so no onset is given.", "At 633 nm, by axis, ε is 1.9 + 7.3i across c and −16 + 7.4i along c. Depending on the polarisation, it reflects 33% across c and 82% along c, a contrast of 49 points.", "Between 0.5 and 5 eV, a small sphere of it in water absorbs with its most prominent peak at 2.44 eV, where its cross-section for each volume is 23 μm² per μm³ and ε is −4.9 + 6.5i for the polarisation that absorbs most. By 5 eV that cross-section has risen further, to 35. The sphere's plasmon needs ε₁ near −3.5 and a small ε₂.", "From 3.61 eV to 6.56 eV, ε₁ is negative for one polarisation and positive for another, and that is the widest of several such stretches. But to count as hyperbolic it has to be larger in size than ε₂ in both, and no such range is 0.05 eV wide. Within that stretch it comes nearest at 4.72 eV, where ε is 4.8 + 5.7i across c and −3.1 + 10i along c."]}, "run_times": {"this_property": ["r²SCAN single point with independent-particle optics (8 atoms, 1,125 k-points, 35 empty bands): 9.8 min on 4 vCPUs (AMD EPYC)."]}}